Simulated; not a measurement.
{"formula": "EuSn(PO4)2", "space_group": "C2/m", "property": "band gap", "method": {"name": "HSE06, without phonons or spin–orbit coupling", "program": "our DFT code", "known_error": "In our tests on three rock-salt chalcogenides of divalent europium, HSE06's gap was 1 to 1.5 eV narrower than the measured one, and we have no test on its other compounds."}, "notes": ["The least direct gap is taken within one spin.", "With divalent europium this gap depends on the code: VASP's is usually about 0.3 eV narrower than our DFT code's.", "HSE06 with spin–orbit coupling isn't set up here for magnets.", "Spin–orbit coupling, which is left out, may change this gap.", "Coordinates of k are in the reciprocal axes of the conventional cell.", "The remaining notes are on the crystal's structure and ground state.", "r²SCAN can make the volume of a compound of divalent Eu 5% too small.", "r²SCAN can choose the wrong magnetic order in a metal."], "caution": "The crystal's structure or ground state is in some doubt; see the notes after the results.", "values": {"band_gap_eV": 1.99, "gap_type": "indirect", "valence_top_at": "zone-boundary point k = (0.5, 0.5, −0.5)", "conduction_bottom_at": "Γ", "least_direct_gap_eV": 2.02, "least_direct_gap_at": "Γ", "band_gap_with_spin_orbit_eV": null}, "structure": {"cell": {"a": 8.071, "b": 5.261, "c": 7.534, "beta": 93.47}, "sites": [["Eu", "2a", 0, 0, 0], ["Sn", "2c", 0, 0, 0.5], ["P", "4i", 0.3686, 0, 0.7193], ["O", "4i", 0.2458, 0, 0.5565], ["O", "4i", 0.2992, 0, 0.9003], ["O", "8j", 0.0203, 0.259, 0.2966]], "relaxed_in": "r²SCAN", "starting_structure": "a calculated one, made by putting other elements into a structure from the Materials Project or the Crystallography Open Database and relaxing it with the learned potential PET-OMat"}, "ground_state": {"method": "r²SCAN", "program": "our DFT code", "energy_above_hull_meV_per_atom": 16, "band_gap_eV": 0.0, "band_gap_with_spin_orbit_eV": 0.0, "magnetic_order": "ferromagnetic", "kind_of_order_is_decided_in_this_method": false}, "notes_on_the_results": {"notes": ["Both edges belong to the majority spin.", "The structure was relaxed as a metal's, since r²SCAN leaves it no gap.", "The remaining notes are on the crystal's structure and ground state.", "Another structure of this formula, one built by analogy with a form of SrSnP₂O₈, in space group C2/c, lies 6 meV per atom below the crystal.", "Going by its formulas, the lowest mixture of competing phases holds more trivalent Eu than the crystal does. r²SCAN binds that ion too weakly, and so puts the crystal too low against that mixture.", "The magnetic order is undecided, since the lowest states are too close to rank with confidence.", "r²SCAN puts europium's filled 4f states too high, which often closes a gap, and then makes its magnetic order unreliable. In that functional the crystal's electrons nearly fill whole bands, so the real one may well be a semiconductor.", "Spin–orbit coupling takes the ground state's density of states at the Fermi level from 0.10 to 0.00 per eV per atom."]}, "run_times": {"this_property": ["Our DFT code, HSE06 single point with band energies (12 atoms, 108 k-points, bands at 5 k-points, spin-polarised): 36 s on 16 vCPUs (AMD EPYC)."]}}